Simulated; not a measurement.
{"formula": "Cd0.375Zn0.625S", "space_group": "P6_3mc", "property": "random alloy", "of": {"alloy": "Cd1-xZnxS", "x": 0.625}, "method": {"name": "r²SCAN+rVV10 on a special quasirandom cell of 96 atoms, at 0 K and without the entropy of mixing; the gap is HSE06's without spin–orbit coupling, self-consistent on one k-point, plus what a dense mesh adds in the end members, and with degenerate band edges averaged", "program": "The DFT code, and icet 4.0 for the arrangement", "known_error": "In our tests on 14 alloys of tetrahedral semiconductors, the gap (with spin–orbit coupling, where that was calculated) was on average 0.2 eV narrower than the measured one (mostly at low temperature); outside the nitrides the bowing was on average 0.1 eV off, and usually too small; and six alloys' interaction parameters lay on average 0.03 eV from those fitted to phase diagrams, usually above."}, "notes": ["The distances are means over each shared site's 4 nearest atoms.", "The formation energy is relative to hcp Zn, hcp Cd and orthorhombic S₈.", "Our list of phases has no other structure of this formula, so none was compared."], "structure": {"cell": {"a": 3.919, "c": 6.415}, "sites": [[{"Cd": 0.375, "Zn": 0.625}, "2b", "1/3", "2/3", 0], ["S", "2b", "1/3", "2/3", 0.3749]], "relaxed_in": "r²SCAN+rVV10", "starting_structure": "one between the relaxed CdS and ZnS, both begun in the structure of CdS, which is a measured one from the Crystallography Open Database"}, "values": {"band_gap_eV": 2.85, "band_gap_with_spin_orbit_eV": 2.84, "gap_type": "direct", "valence_top_at": "Γ", "conduction_bottom_at": "Γ", "bowing_at_this_x_eV": 0.72, "end_members_gaps_in_this_structure_eV": {"CdS": 2.23, "ZnS": 3.5}, "mixing_energy_meV_per_atom": 15.3, "interaction_parameter_eV_per_shared_site": 0.131, "formation_energy_eV_per_atom": -0.886, "density_g_per_cm3": 4.48, "volume_Å3_per_atom": 21.33, "volume_above_vegards_law_percent": -0.2, "mean_nearest_neighbour_distances_Å": {"Cd–S": 2.51, "Zn–S": 2.34}}, "ground_state": {"method": "r²SCAN+rVV10", "program": "dft", "energy_above_hull_meV_per_atom": 17}, "notes_on_the_results": {"notes": ["The structure is the supercell's average, in CdS's symmetry, and the atoms lie up to 0.27 Å from its sites. A learned potential took the relaxation's first steps, and DFT finished it."]}, "run_times": {"this_property": ["r²SCAN+rVV10 single point, 6 runs (4 atoms): from 3 s (600 k-points) to 17 s (144 k-points, spin-polarised) on 4 vCPUs, summing to 53 s.", "r²SCAN+rVV10 relaxation, 2 runs (4 atoms, 144 k-points, 4 steps): 8 to 16 s each on 4 vCPUs.", "r²SCAN+rVV10 relaxation (96 atoms, 2×2×2 k-mesh, 4 steps): 16 min on 16 vCPUs (Intel Xeon).", "r²SCAN+rVV10 single point with band energies, 6 runs (4 atoms): from 3 s (144 k-points, bands at 3 k-points) to 14 s (24 k-points, bands at 1 k-point) on 4 vCPUs, summing to 49 s.", "r²SCAN+rVV10 single point with band energies (96 atoms, 1 k-point, bands at 1 k-point): 73 s on 16 vCPUs (AMD EPYC).", "The learned potential PET-MAD, first guess at the structure, which DFT may not use (4 atoms): 13 s on 4 vCPUs (AMD EPYC).", "The learned potential PET-MAD, relaxations of the shaken end members, with the choice of their supercell (96 atoms): 50 s on 4 vCPUs (AMD EPYC).", "HSE06 single point with band energies, 4 runs (4 atoms, bands at 1 k-point): from 7 s (144 k-points) to 45 s (24 k-points) on 16 vCPUs (AMD EPYC), summing to 92 s.", "icet and the learned potential PET-MAD, search for a special quasirandom structure, and its relaxation to start DFT from (96 atoms): 68 s on 4 vCPUs (AMD EPYC).", "r²SCAN+rVV10+SOC single point with band energies, 2 runs (4 atoms, 24 k-points, bands at 1 k-point): 23 to 29 s each on 4 vCPUs (Intel Xeon).", "HSE06 single point with unfolded bands (96 atoms, 1 k-point, bands at 1 k-point): 5.4 min on 32 vCPUs (AMD EPYC).", "Together these used 8.1 vCPU-hours.", "Its runs, timed or not, include those on its pure end members."]}}